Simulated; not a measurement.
{"formula": "Rb2(H6TeO6)(SO4)", "space_group": "P2_1/c", "property": "a calculation that gave no result", "of": {"calculation": "Bader's analysis"}, "method": {"name": "Bader's analysis, for the crystal as relaxed in r²SCAN", "program": "dft"}, "notes": ["The remaining notes are on the crystal's structure and ground state.", "The gap in r²SCAN is typically 20 to 30% too narrow, by our tests."], "caution": "The crystal's structure or ground state is in some doubt; see the notes after the results.", "structure": {"cell": {"a": 13.617, "b": 6.647, "c": 11.465, "beta": 107.22}, "sites": [["Rb", "4e", 0.1402, 0.0032, 0.4033], ["Rb", "4e", 0.3588, 0.0198, 0.1587], ["H", "4e", 0.0799, 0.0053, 0.8302], ["H", "4e", 0.1067, 0.7448, 0.1371], ["H", "4e", 0.1369, 0.206, 0.1349], ["H", "4e", 0.3602, 0.2412, 0.4143], ["H", "4e", 0.3951, 0.5633, 0.1369], ["H", "4e", 0.4229, 0.6778, 0.4051], ["Te", "2a", 0, 0, 0], ["Te", "2d", 0.5, 0, 0.5], ["S", "4e", 0.252, 0.5108, 0.2671], ["O", "4e", 0.0334, 0.5872, 0.3559], ["O", "4e", 0.0415, 0.7382, 0.0693], ["O", "4e", 0.1358, 0.1112, 0.0682], ["O", "4e", 0.1634, 0.1242, 0.763], ["O", "4e", 0.2176, 0.7225, 0.2489], ["O", "4e", 0.2962, 0.0529, 0.6697], ["O", "4e", 0.33, 0.0078, 0.8893], ["O", "4e", 0.3624, 0.0926, 0.4182], ["O", "4e", 0.4502, 0.6416, 0.1173], ["O", "4e", 0.4779, 0.7327, 0.8956]], "relaxed_in": "r²SCAN", "starting_structure": "a calculated one from the Materials Project"}, "ground_state": {"method": "r²SCAN", "program": "dft", "energy_above_hull_meV_per_atom": 0, "magnetic_order": "none"}, "notes_on_the_results": {"notes": ["The DFT code has no result, since this run didn't finish.", "The remaining notes are on the crystal's structure and ground state.", "Learned potentials relaxed some other structures of this formula and put them higher, and DFT didn't calculate them, so one may still be lower."]}, "run_times": {"this_calculation": ["r²SCAN single point with Bader charges, stopped by an error, 3 runs (80 atoms, 50 k-points): 4.6 to 8.6 min each on 16 vCPUs (AMD EPYC), summing to 19 min."]}}